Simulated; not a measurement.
{"formula": "C16H20N10O8Zn", "space_group": "P-1", "property": "relaxed structure and formation energy", "method": {"name": "r²SCAN+rVV10", "program": "dft", "known_error": "On molecular and organic crystals with hydrogen in our tests, none with a Hubbard U, it put 14 formation energies 0.1 eV per atom below their measured enthalpies, and made volumes 5% too small, on average. Its competing phases and elements may have used one too. Put on one zero, their energies agreed within 0.13 meV per atom in nine of ten, but about one magnetic run in fifty ended in another state."}, "notes": ["The hull is built from a list of measured and predicted phases of these elements, in the same method. Most of those were relaxed by a learned potential and then loosely by DFT, which in a few left the potential's cell as it was.", "The formation energy leaves out zero-point energy, which matters with so much hydrogen.", "An organic compound can lie far above the hull and still keep, since its bonds change only over high barriers.", "The groups are judged by their atoms' distances, and leave out bonds to metals.", "A label such as C1 counts that element's sites, in the structure's order.", "The formation energy is relative to hcp Zn, graphite, O₂ molecules, N₂ molecules and H₂ molecules.", "Our list of phases has no other structure of this formula, so none was compared.", "The gap in r²SCAN+rVV10 is typically 20 to 30% too narrow, by our tests."], "values": {"formation_energy_eV_per_atom": -0.343, "energy_above_hull_meV_per_atom": 223, "cohesive_energy_eV_per_atom": 4.75, "band_gap_eV": 3.55, "gap_is_direct": false, "least_direct_gap_eV": 3.57, "density_g_per_cm3": 1.58, "volume_Å3_per_atom": 10.43, "magnetic_order": "none", "covalent_groups_of_non_metals_per_formula_unit": {"C8H6N5O2": 2, "H2O": 4}, "dimensions_of_bonding": 1, "is_polar": false, "nearest_neighbours_Å": {"O–H": 0.98, "C–H": 1.08, "C–O": 1.24, "N–N": 1.31, "C–N": 1.33, "C–C": 1.39, "Zn–O": 2.08}, "neighbours": {"Zn": "4 O (2 at 2.08 and 2 at 2.09 Å) and 2 N at 2.18 Å [ZnO₄N₂ octahedron, angles 87 to 93°]", "C1 and C2": "1 H at 1.08 Å, 1 N at 1.33 to 1.34 Å and 1 C at 1.39 Å (N–C–C 123°)", "C3 and C6": "1 H at 1.08 to 1.09 Å and 2 C at 1.39 to 1.40 Å (C–C–C 119°)", "C4": "2 O at 1.24 and 1.27 Å (127° apart) and 1 C at 1.53 Å", "C5": "3 C (1 at 1.39, 1 at 1.40 and 1 at 1.45 Å)", "C7": "2 N at 1.33 and 1.35 Å and 1 C at 1.45 Å", "C8": "2 H at 1.09 Å (109° apart), 1 N at 1.44 Å and 1 C at 1.53 Å (N–C–C 113°)", "O1": "1 C at 1.24 Å", "O2": "1 C at 1.27 Å and 1 Zn at 2.09 Å (C–O–Zn 132°)", "O3": "2 H at 0.98 and 1.00 Å (109° apart) and 1 Zn at 2.08 Å", "O4": "2 H at 0.98 Å (107° apart)", "N1": "2 C at 1.33 and 1.34 Å (119° apart) and 1 Zn at 2.18 Å", "N2 and N4": "1 N at 1.31 to 1.32 Å and 1 C at 1.33 to 1.35 Å (N–N–C 102 to 107°)", "N3": "2 N at 1.32 Å and 1 C at 1.44 Å", "N5": "2 N at 1.31 and 1.32 Å (106° apart)", "H1, H2, H3, H5, H9 and H10": "1 C at 1.08 to 1.09 Å", "H4": "1 O at 0.98 Å, facing 1 O at 1.78 Å (O–H···O 159°)", "H6 and H7": "1 O at 0.98 to 1.00 Å, facing 1 O at 1.60 to 1.71 Å (O–H···O 164 to 177°)", "H8": "1 O at 0.98 Å, facing 1 N at 1.81 Å (O–H···N 166°)"}, "lowest_mixture_of_other_formulas": [{"formula": "NH4CH2O2N", "space_group": "Ibam", "share_of_atoms": 0.5, "formation_energy_eV_per_atom": -0.731, "structure_is_from": "the Materials Project"}, {"formula": "C3H6N6", "space_group": "P2_1/c", "share_of_atoms": 0.227, "formation_energy_eV_per_atom": -0.23}, {"formula": "C", "share_of_atoms": 0.182}, {"formula": "ZnCO3", "space_group": "R-3c", "share_of_atoms": 0.091, "formation_energy_eV_per_atom": -1.623, "structure_is_from": "the Materials Project"}], "energy_above_that_mixture_meV_per_atom": 223}, "structure": {"cell": {"a": 6.883, "b": 9.172, "c": 10.194, "alpha": 66.81, "beta": 76.25, "gamma": 81.66}, "sites": [["Zn", "1a", 0, 0, 0], ["C", "2i", 0.1013, 0.8079, 0.8007], ["C", "2i", 0.1643, 0.0715, 0.6736], ["C", "2i", 0.1655, 0.7733, 0.6759], ["C", "2i", 0.1815, 0.664, 0.1529], ["C", "2i", 0.232, 0.0476, 0.543], ["C", "2i", 0.2331, 0.8943, 0.545], ["C", "2i", 0.2966, 0.1809, 0.4088], ["C", "2i", 0.3786, 0.5752, 0.1935], ["O", "2i", 0.0347, 0.5896, 0.1709], ["O", "2i", 0.194, 0.8137, 0.0996], ["O", "2i", 0.2187, 0.1602, 0.9447], ["O", "2i", 0.4484, 0.8961, 0.216], ["N", "2i", 0.1014, 0.9544, 0.7997], ["N", "2i", 0.2932, 0.3302, 0.3999], ["N", "2i", 0.3639, 0.4055, 0.2599], ["N", "2i", 0.3667, 0.1701, 0.277], ["N", "2i", 0.408, 0.3135, 0.1836], ["H", "2i", 0.0466, 0.7161, 0.9047], ["H", "2i", 0.1609, 0.1889, 0.6764], ["H", "2i", 0.1584, 0.6531, 0.6829], ["H", "2i", 0.1571, 0.2635, 0.8904], ["H", "2i", 0.2856, 0.8712, 0.4455], ["H", "2i", 0.3443, 0.1374, 0.8812], ["H", "2i", 0.3496, 0.8858, 0.1651], ["H", "2i", 0.423, 1.0022, 0.2208], ["H", "2i", 0.4229, 0.6151, 0.269], ["H", "2i", 0.4934, 0.6021, 0.0941]], "relaxed_in": "r²SCAN+rVV10", "before_relaxation": {"source": "a measured one from the Crystallography Open Database", "space_group": "P-1", "cell": {"a": 7.135, "b": 9.342, "c": 10.662, "alpha": 64.51, "beta": 72.84, "gamma": 79.91}, "sites": [["Zn", "1a", 0, 0, 0], ["C", "2i", 0.1026, 0.8059, 0.8083], ["C", "2i", 0.1622, 0.0685, 0.6749], ["C", "2i", 0.1641, 0.7724, 0.6884], ["C", "2i", 0.1744, 0.6669, 0.1528], ["C", "2i", 0.2259, 0.0456, 0.5477], ["C", "2i", 0.2272, 0.8934, 0.5563], ["C", "2i", 0.2887, 0.1813, 0.4114], ["C", "2i", 0.3672, 0.5768, 0.1883], ["O", "2i", 0.0326, 0.5927, 0.1808], ["O", "2i", 0.1894, 0.8161, 0.0976], ["O", "2i", 0.2168, 0.159, 0.9295], ["O", "2i", 0.427, 0.9023, 0.2111], ["N", "2i", 0.1023, 0.9523, 0.8037], ["N", "2i", 0.2842, 0.329, 0.3988], ["N", "2i", 0.3519, 0.4062, 0.2583], ["N", "2i", 0.3561, 0.1707, 0.2833], ["N", "2i", 0.3953, 0.316, 0.1865], ["H", "2i", 0.0591, 0.7235, 0.8968], ["H", "2i", 0.1614, 0.1705, 0.6697], ["H", "2i", 0.1632, 0.6694, 0.6964], ["H", "2i", 0.1954, 0.2575, 0.914], ["H", "2i", 0.2699, 0.8731, 0.4739], ["H", "2i", 0.334, 0.15, 0.884], ["H", "2i", 0.346, 0.895, 0.171], ["H", "2i", 0.401, 0.99, 0.219], ["H", "2i", 0.4043, 0.6126, 0.2502], ["H", "2i", 0.4704, 0.6023, 0.1003]]}}, "measured": ["Measured at 291 K: a = 7.135 Å, b = 9.342 Å, c = 10.662 Å, α = 64.51°, β = 72.84° and γ = 79.91° (Tan et al., RSC Advances, 2022; COD 7245920). The relaxed volume is 6.3% smaller. In the measured cell, the relaxed fractional coordinates put every atom but H within 0.18 Å of its measured place, and every H within 0.41 Å. A measured place of H is often rough, above all where it was found with X-rays, which hardly see H and put it too near the atom that it is bonded to."], "notes_on_the_results": {"notes": ["DFT reaches this structure both by itself and after a learned potential has taken the relaxation's first steps. No distortion of lower symmetry was looked for, except any that an order of spins or orbitals brings, so the crystal may be unstable against one.", "Its volume ends 6% smaller than in the measured structure from which it began. The calculation leaves out thermal and zero-point expansion.", "The strongest bonds, judged by their lengths, form chains and separate H₂O groups, and the shortest contact between those is O–H at 1.60 Å. Between atoms other than H it is O–O at 2.60 Å.", "No moments survive from a start with parallel spins.", "The band gap is indirect, from the zone-boundary point k = (0.5, 0.5, 0.5) to the zone-boundary point k = (0, 0.5, 0). The least direct gap lies at the zone-boundary point k = (0, 0.5, 0.5). Here k is in the reciprocal axes of the conventional cell."]}, "run_times": {"relaxation_and_ground_state": ["The learned potential PET-MAD, first guess at the structure, which DFT may not use (55 atoms): 65 s on 4 vCPUs (AMD EPYC).", "r²SCAN+rVV10 single point, 2 runs (55 atoms, 24 k-points, spin-polarised): 20 to 21 s each on 16 vCPUs (AMD EPYC).", "r²SCAN+rVV10 relaxation, 4 runs (55 atoms): from 10 s (12 k-points, 2 steps) to 42 s (24 k-points, 16 steps) on 16 vCPUs (AMD EPYC), summing to 1.7 min.", "r²SCAN+rVV10 single point with band energies, 2 runs (55 atoms, 24 k-points): 20 s (bands at 78 k-points) and 26 s (bands at 51 k-points) on 16 vCPUs (AMD EPYC).", "Together these used 55 vCPU-minutes."]}}